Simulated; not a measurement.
{"step": "CHC* + O* → C2* + OH*", "face": "Ir(111)", "about": "Part of a network of reactions for the thermal atomic layer deposition of Ir on itself. The slab was cut from the crystal at rev-vdW-DF2's lattice (a = 3.859 Å), and is 11.1 Å thick, with its lowest 67% of atoms held. In rev-vdW-DF2's tests of this slab with Cl, CO and an adatom, a finer k-mesh than the energies' moved an energy of adsorption by up to 0.02 eV (1.0%), a wider cell (where the site was the same) by 0.05 eV (2.3%), and more held layers by 0.06 eV (2.9%), where the percentages are of those energies' mean size.", "method": "Plane-wave PAW DFT in our DFT code. rev-vdW-DF2 made the structures and vibrations, from starts that learned potentials proposed, and r²SCAN+rVV10, optB88-vdW and RPBE are single points on those structures. optB88-vdW is close kin to rev-vdW-DF2, so their agreement shows little, and RPBE has no dispersion, so it binds large fragments too weakly. A star marks what is adsorbed. Each fragment is alone in its cell on a clean face, where a film that grows is crowded and rough. Energies are electronic, with no zero-point energy unless they say so. The slab is Ir96, with its lowest 64 atoms held, in a cell of 1.03 nm² by 27.5 Å, with a dipole correction. Its k-mesh is 2×2 shifted for structures and 3×3 shifted for energies, which are extrapolated from a Gaussian smearing of 0.2 eV. Each energy had a search for lower electronic states. rev-vdW-DF2's also tested for a magnet, and the other methods have spin only where it found one. Wavenumbers are with the slab held still, so by the reduced mass the stretch of a bond to one of its atoms is too low, by up to about half where that atom is much the lighter. Reactants and products are each at their lowest found, and apart, from runs that aren't among those timed here. Atoms count as bonded within 1.22 times the sum of their covalent radii plus 0.1 Å, and hollows of different stacking aren't told apart.", "search": "The learned potential PET-MAD began 18 scans and 40 guesses with the bonds half made, and refined the lowest, which it also tried at 24 other places. DFT tried 3 of the lowest paths, and a lower one may exist. Moves between sites and conformers are taken to be faster than the step. One calculator jumped between all these structures, which is the likely cause of any warning on its trajectory's energy.", "known_errors": ["Against 15 barriers of small molecules on Ru, Rh, Ir and NiAl, derived from measurements (three are those of functionals that match molecular beams, one of them RPBE), the mean absolute error was 0.41 eV (46% of the mean size) in rev-vdW-DF2, 0.50 (55%) in r²SCAN+rVV10, 0.35 (39%) in optB88-vdW and 0.16 (18%) in RPBE. On average rev-vdW-DF2 put the 7 from the gas 0.56 eV (77%) too low, the 5 splittings on the surface 0.29 eV (31%) too low and the 3 recombinations 0.28 eV (22%) too high. In rev-vdW-DF2, 29 differences between them of over 0.2 eV (0.87 on average) were 58% off, and 86% had the right sign. So rev-vdW-DF2 missed our pass mark (0.2 eV and 25%, with differences under 50% off and 85% right in sign). RPBE met it. Trends between faces are barely tested. No measured case had a halogen, a precursor or a large ligand, or was on Mo or a silicide.", "A random 162 steps were searched again on PET-MAD alone, about three times as hard and from another seed. In rev-vdW-DF2 its top was over 0.1 eV lower (about 14% of a typical barrier) in 24, and that much higher in 11. Only 10 of the lower ones were converged saddles that lead to the products, and those were at most 0.5 eV lower.", "As a test of the program alone, VASP made r²SCAN+rVV10 single points on the same structures for 1099 steps of smaller fragments without spin. Its barriers differed from our DFT code's by a mean 0.004 eV (0.6% of their mean size), and by at most 0.03."], "outcome": "The top is a saddle that was converged on DFT's forces, with a negative curvature along its mode. DFT relaxations from its two sides gave the structures before and after it. Those could stop at 0.05 eV/Å, so either may be a shelf and no true minimum.", "top_above_the_reactants_eV": {"rev-vdW-DF2": 1.63, "r²SCAN+rVV10": 1.7, "optB88-vdW": 1.63, "RPBE": 1.64, "range": "0.07 eV, 4% of their mean size (0.07 eV without RPBE)"}, "reaction_energy_eV": {"rev-vdW-DF2": 0.95, "r²SCAN+rVV10": 0.94, "optB88-vdW": 1.0, "RPBE": 0.96, "range": "0.06 eV, 6% of their mean size (0.06 eV without RPBE)", "signs": "agree"}, "rates": {"about": "By transition-state theory, at kT/h over the highest in free energy of the top and the two sides, with no tunnelling, diffusion or count of equivalent paths. Where two fragments meet, a constant is per site, and is to be multiplied by both coverages. The adsorbate's atoms vibrate harmonically on a rigid slab, with imaginary modes and those under 50 cm⁻¹ raised to that, which understates the entropy of what is loosely bound.", "°C": [200, 300, 400], "forward": {"rev-vdW-DF2_zero_point_change_to_the_top_eV": -0.13, "rev-vdW-DF2_prefactor_over_the_top_at_300_°C_per_s": "1.1e+13", "log10_rate_constant_per_s": {"rev-vdW-DF2": [-3.0, -0.1, 1.9], "r²SCAN+rVV10": [-3.8, -0.8, 1.3], "optB88-vdW": [-3.0, -0.2, 1.8], "RPBE": [-3.1, -0.2, 1.8], "range": [0.8, 0.7, 0.6], "range_without_RPBE": [0.8, 0.7, 0.6]}}, "backward": {"rev-vdW-DF2_zero_point_change_to_the_top_eV": -0.12, "rev-vdW-DF2_prefactor_over_the_top_at_300_°C_per_s": "7.1e+12", "log10_rate_constant_per_s": {"rev-vdW-DF2": [6.9, 8.0, 8.7], "r²SCAN+rVV10": [5.9, 7.2, 8.0], "optB88-vdW": [7.3, 8.3, 9.0], "RPBE": [6.9, 8.0, 8.7], "range": [1.4, 1.1, 1.0], "range_without_RPBE": [1.4, 1.1, 1.0]}}}, "in_rev-vdW-DF2": {"apart": {"CHC*": "C to 3 Ir; C to 2 Ir", "O*": "O to 3 Ir", "C2*": "C to 3 Ir (×2)", "OH*": "O to 2 Ir"}, "along_the_path": {"before": {"eV_against_the_top_on_the_structures_mesh": -1.36, "parting_C2–H3_Å": 1.09, "forming_H3–O4_Å": 3.04, "bonded": "C to 3 Ir; C to 2 Ir; O to 3 Ir"}, "top": {"eV_against_the_top_on_the_structures_mesh": 0.0, "parting_C2–H3_Å": 1.37, "forming_H3–O4_Å": 1.23, "bonded": "C to 3 Ir; C to 2 Ir; O to 2 Ir"}, "after": {"eV_against_the_top_on_the_structures_mesh": -0.13, "parting_C2–H3_Å": 1.8, "forming_H3–O4_Å": 1.02, "bonded": "C to 3 Ir; C to 2 Ir; O to 2 Ir"}}, "at_the_top": {"bonds_to_the_slab_Å": {"C1–Ir(s)": [1.92, 2.19, 2.26], "C2–Ir(s)": [2.15, 2.3], "O4–Ir(s)": [2.07, 2.08]}, "own_bonds_Å": {"C1–C2": 1.33, "C2–H3": 1.37, "H3–O4": 1.23}, "bader_charge_e": -1.07, "bader_charges_e": {"C1": -0.38, "C2": -0.32, "H3": 0.49, "O4": -0.85}, "work_function_eV": {"clean": 5.75, "with_it": 5.8}, "d_band_centre_of_the_bonded_atoms_when_clean_eV": -2.13, "largest_move_of_a_slab_atom_Å": 0.15, "wavenumbers_cm-1": "1286i 199 252 280 285 394 462 493 618 1183 1337 1536", "structure_Å": "C1 0.00 0.00 1.42; C2 -1.21 -0.42 1.79; H3 -2.55 -0.47 2.06; O4 -3.71 -0.62 1.65; Ir(s) -0.31 -1.74 0.14; Ir(s) -1.61 0.73 0.01; Ir(s) 1.21 0.69 0.09; Ir(s) -3.10 -1.76 0.04; Ir(s) -4.34 0.62 0.12"}}, "run_times": ["a search for a fragment's poses with the learned potential PET-MAD (99 atoms): 126 s on 16 vCPUs (AMD EPYC).", "a search for a step's saddles with the learned potential PET-MAD (100 atoms): 1,507 s on 16 vCPUs (AMD EPYC).", "rev-vdW-DF2 search for a saddle and its ends in our DFT code, with the learned potential PET-MAD choosing the steps (100 atoms): 985 s on 16 vCPUs (AMD EPYC).", "rev-vdW-DF2 relaxation of a slab in our DFT code (96 atoms): 58 s on 16 vCPUs (AMD EPYC).", "rev-vdW-DF2 single point on a slab in our DFT code, with a search for lower electronic states, 3 runs (96 to 100 atoms): 30 to 457 s each on 16 vCPUs (AMD EPYC).", "r²SCAN+rVV10 single point on a slab in our DFT code, with a search for lower electronic states, 2 runs (96 to 100 atoms): 206 to 266 s each on 16 vCPUs (AMD EPYC).", "optB88-vdW single point on a slab in our DFT code, with a search for lower electronic states, 2 runs (96 to 100 atoms): 52 to 62 s each on 16 vCPUs (AMD EPYC).", "RPBE single point on a slab in our DFT code, with a search for lower electronic states, 2 runs (96 to 100 atoms): 39 to 72 s each on 16 vCPUs (AMD EPYC).", "rev-vdW-DF2 force constants of an adsorbate by finite differences in our DFT code (100 atoms): 522 s on 16 vCPUs (AMD EPYC)."]}